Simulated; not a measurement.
{"formula": "Ti2CO", "space_group": "I4_1/amd", "property": "relaxed structure and formation energy", "method": {"name": "r²SCAN", "program": "dft", "known_error": "On compounds other than oxides and halides in our tests, it missed measured formation enthalpies by 0.06 eV per atom and volumes by 1.6% on average. Its competing phases and elements may have used one too. Put on one zero, their energies agreed within 0.13 meV per atom in nine of ten, but about one magnetic run in fifty ended in another state."}, "notes": ["A learned potential took the relaxation's first steps, and DFT finished it. No distortion of lower symmetry was looked for, except any that an order of spins or orbitals brings, so the crystal may be unstable against one.", "The hull is built from a list of measured and predicted phases of these elements, in the same method. Most of those were relaxed by a learned potential and then loosely by DFT, which in a few left the potential's cell as it was.", "In our tests the cohesive energies of 22 transition metals missed by 0.4 eV per atom on average, and a compound carries its elements' errors in proportion.", "The states at the Fermi level are averaged over about 0.1 eV.", "The formation energy is relative to ω-Ti (lower in r²SCAN than its usual form), graphite and O₂ molecules."], "structure": {"origin_choice": 2, "cell": {"a": 4.274, "c": 8.729}, "sites": [["Ti", "8e", 0, 0.25, 0.1105], ["C", "4a", 0, 0.75, 0.125], ["O", "4b", 0, 0.25, 0.375]], "relaxed_in": "r²SCAN", "before_relaxation": {"source": "a calculated one from the Alexandria database", "space_group": "I4_1/amd", "origin_choice": 2, "cell": {"a": 4.293, "c": 8.772}, "sites": [["Ti", "8e", 0, 0.25, 0.1115], ["C", "4a", 0, 0.75, 0.125], ["O", "4b", 0, 0.25, 0.375]]}}, "values": {"formation_energy_eV_per_atom": -1.931, "energy_above_hull_meV_per_atom": 25, "cohesive_energy_eV_per_atom": 6.89, "band_gap_eV": 0.0, "states_at_fermi_level_per_eV_per_atom": 0.38, "unenhanced_sommerfeld_coefficient_mJ_per_K2_per_mol_of_atoms": 0.88, "density_g_per_cm3": 5.16, "volume_Å3_per_atom": 9.97, "magnetic_order": "none", "dimensions_of_bonding": 3, "is_polar": false, "nearest_neighbours_Å": {"Ti–C": 2.06, "Ti–O": 2.14}, "neighbours": {"Ti": "3 C (1 at 2.06 and 2 at 2.14 Å) and 3 O (2 at 2.14 and 1 at 2.31 Å) [TiC₃O₃ octahedron, angles 87 to 93°]", "C": "6 Ti (2 at 2.06 and 4 at 2.14 Å)", "O": "6 Ti (4 at 2.14 and 2 at 2.31 Å)"}, "shortest_distances_of_other_pairs_Å": {"Ti–Ti": 2.88}, "lowest_mixture_of_other_formulas": [{"formula": "Ti6C3O4", "space_group": "C2/m", "share_of_atoms": 0.542, "formation_energy_eV_per_atom": -2.172, "structure_is_from": "our own calculations"}, {"formula": "Ti6C3O2", "space_group": "C2/m", "share_of_atoms": 0.458, "formation_energy_eV_per_atom": -1.682, "structure_is_from": "Alexandria"}], "energy_above_that_mixture_meV_per_atom": 16}, "notes_on_the_results": {"notes": ["The crystal lies 25 meV per atom above another structure of this formula, one from our own calculations in space group R-3m. That structure has a formation energy of −1.957 eV per atom and 10.0 Å³ per atom, and is listed with 4 atoms in its primitive cell. On its own mesh of k-points, that structure's gap is zero in r²SCAN.", "The relaxed crystal is itself among the listed phases, one from Alexandria.", "No lower state came from starting with parallel spins."]}, "run_times": {"relaxation_and_ground_state": ["The learned potential PET-MAD, first guess at the structure, which DFT may not use (8 atoms): 14 s on 4 vCPUs (AMD EPYC).", "r²SCAN single point, 5 runs (8 atoms): from 4 s (400 k-points, light settings) to 8 s (400 k-points, spin-polarised, light settings) on 4 vCPUs (AMD EPYC), summing to 32 s.", "r²SCAN relaxation (8 atoms, 432 k-points, 6 steps): 10 s on 4 vCPUs (AMD EPYC).", "r²SCAN relaxation (8 atoms, 1,024 k-points, 5 steps): 7 s on 16 vCPUs (AMD EPYC).", "r²SCAN single point with band energies (8 atoms, 600 k-points, bands at 307 k-points): 16 s on 4 vCPUs (AMD EPYC).", "Together these used 6.7 vCPU-minutes."]}}